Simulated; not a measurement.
{"material": "amorphous SiO₂/largely crystalline HfO₂ with an oxide layer of 75% Ta and 25% Ba", "family": "dipole layers between amorphous silica and largely crystalline hafnia", "design": {"dopant": "Ta", "codopant": "Ba", "share": 25}, "added_cations_1e14_per_cm2": {"Ba": 1.81, "Ta": 5.44}, "method": "Learned potentials made this structure. NEP89 quenched the two films, and PET-MAD relaxed them, and then, with every mass set to 25 u, melted the middle of the stack at 5000 K, held it at 3200 K for 4.5 ps, cooled it to 1400 K in 9 ps and then to 100 K, and relaxed it. r²SCAN at 500 eV (PAW, Γ point, dipole correction) then relaxed it for up to 12 steps, towards 0.12 eV/Å. Atoms tagged 0 stayed where the potentials put them, and those tagged 2 moved as one body. The undoped stacks' and crystalline oxides' values were calculated beforehand in the DFT code, with the same PAW files. A threshold shift is the vacuum step of a blank, which is the same stack with a layer of HfO₂, less this stack's.", "check_against_measurements": "This method missed its check: for six elements, differences between mean shifts were 0.32 V off, where 0.25 was allowed and predicting no change gives 0.44. That supports a large change's direction, and not its size. The other quantities are unchecked. No measured shift was compared for Ba.", "limits": "There is no silicon channel, gate metal or fixed charge, and the layer was put at the interface by hand. The potentials have no explicit long-range electrostatics. PET-MAD's energies favour large dipoles more than r²SCAN's do, so it probably exaggerates differences between layers. The slab's free faces can set its gap. The melt's height is fixed by an assumed volume for each oxide, which the added thickness mostly repeats.", "note": "This is one small glass. Its step scatters from glass to glass by 0.6 to 1.2 V, depending on the layer, so only the mean of many is a prediction. A state's shares are as the DFT code divides it among the atoms, and another division would give other shares.", "zero_of_the_shifts": "The blank only adds HfO₂ to HfO₂, which should shift nothing, yet its vacuum step lies 0.26 ± 0.05 V from that of the stack with no layer, for an unknown cause. So the zero of these shifts is unsure by about that much, and those from the blank were mostly more negative than the measured ones.", "threshold_shift_of_all_cells_V": {"mean": -0.51, "standard_error": 0.082, "cells": 127, "mean_from_the_stack_with_no_layer": -0.246}, "r2SCAN": {"vacuum_step_hafnia_less_silica_eV": -0.712, "slab_gap_eV": 3.864, "highest_filled_state_shares": {"Si": 0.01, "O": 0.94, "Hf": 0.03, "Ta": 0.01, "Ba": 0.0}, "lowest_empty_state_shares": {"Si": 0.0, "O": 0.33, "Hf": 0.07, "Ta": 0.6, "Ba": 0.0}, "threshold_shift_V": 0.091, "largest_force_left_eV_per_angstrom": 0.112, "dopants": {"Ba": {"effective_coordination_number": 4.8, "oxygen_bond_angstrom": 2.643, "share_of_its_oxygens_on_Si": 0.7, "share_of_its_oxygens_on_Hf": 0.2}, "Ta": {"effective_coordination_number": 4.76, "oxygen_bond_angstrom": 1.926, "share_of_its_oxygens_on_Si": 0.3, "share_of_its_oxygens_on_Hf": 0.56}}, "Si_O_Si_bridges": 42, "oxygens_on_one_Si": 12, "O_O_bonds": 0}, "structure_from_the_learned_potentials": {"cell_angstrom": [10.5, 10.5, 30.0], "elements": "Si O O Si Si O O O O Si O O O Si O Si O Si O O O O Si O Si Si Si Si O O Si O O O Si Si Si Si O O O O Si O O O Si O O O O O O O O Si O O O O O O O O O Si O Si O Si O Si O O O Hf O O Hf O Hf Hf Hf O O Hf Hf O Hf O O O Hf O Hf O O O O O Hf Hf O O Hf O Hf O O O O O O Hf Hf O O Hf O O O O O Hf O Hf O O O Hf O Hf O O O Hf Hf O O Hf O O O O O Ta Ta Ta O O O O O O Ba O Ba O O O O O O Ta O O Ta Ta O", "tags": "0111101011101010110111000111001100110100100001010011111111011110001000012122112121212112222112111121222122111121111221221211222222122112121121211111111111111111111111111", "positions_angstrom": [[6.169, 8.598, 8.554], [0.733, 10.244, 11.558], [10.064, 3.295, 9.584], [0.272, 8.901, 10.769], [8.43, 4.747, 13.134], [3.147, 6.063, 6.795], [3.448, 6.199, 10.84], [7.966, 6.501, 6.052], [5.429, 7.979, 9.881], [7.572, 7.074, 14.504], [9.132, 4.201, 14.473], [3.481, 0.656, 8.215], [4.72, 4.824, 13.837], [1.668, 5.991, 7.485], [4.6, 6.216, 16.512], [1.436, 3.488, 6.186], [8.637, 9.388, 17.542], [1.323, 1.083, 12.28], [7.749, 8.847, 8.746], [0.594, 5.228, 15.888], [5.032, 1.215, 10.254], [1.216, 1.039, 13.884], [9.06, 3.06, 6.532], [9.16, 4.525, 7.176], [2.323, 1.757, 8.403], [0.063, 3.788, 11.012], [5.488, 4.574, 12.454], [1.881, 6.376, 10.536], [2.502, 4.258, 5.173], [5.231, 5.897, 5.395], [9.133, 8.168, 9.204], [9.324, 4.348, 11.867], [0.892, 1.212, 8.924], [1.892, 6.64, 8.965], [4.753, 7.114, 11.076], [9.906, 4.094, 15.906], [6.396, 6.218, 6.539], [9.364, 8.67, 16.352], [6.425, 4.864, 7.476], [9.197, 1.808, 7.565], [8.277, 6.351, 13.22], [5.918, 7.503, 7.395], [6.14, 3.351, 6.899], [2.119, 2.193, 6.85], [5.834, 2.175, 7.969], [2.97, 2.736, 9.59], [3.899, 4.96, 5.822], [1.295, 7.712, 11.24], [10.445, 3.09, 5.591], [4.702, 3.563, 6.15], [2.049, 7.191, 16.77], [2.91, 1.352, 11.875], [1.162, 4.999, 11.003], [0.673, 2.53, 11.854], [6.995, 3.992, 12.783], [3.856, 2.208, 10.867], [4.651, 3.402, 11.636], [8.954, 0.919, 10.057], [7.493, 2.953, 6.017], [5.76, 5.955, 11.621], [9.237, 8.243, 10.878], [0.09, 8.965, 9.111], [0.276, 2.738, 15.712], [9.209, 6.753, 8.383], [0.376, 6.528, 6.565], [5.028, 0.92, 8.633], [8.454, 8.276, 15.07], [9.854, 1.72, 9.048], [5.696, 10.062, 8.133], [9.309, 6.097, 6.935], [1.32, 4.409, 7.546], [0.717, 6.392, 17.054], [7.339, 10.127, 23.009], [8.715, 1.373, 16.56], [2.085, 2.392, 24.775], [5.589, 3.763, 23.3], [7.797, 3.079, 19.052], [0.278, 3.448, 19.355], [3.841, 6.347, 24.402], [2.109, 8.744, 21.154], [2.089, 3.762, 23.302], [5.747, 9.959, 19.288], [9.088, 9.014, 23.302], [7.319, 8.595, 19.566], [5.592, 5.202, 24.826], [7.42, 1.976, 20.759], [0.485, 7.424, 20.696], [7.337, 7.602, 22.818], [0.341, 6.348, 24.402], [0.336, 7.6, 22.818], [9.089, 7.643, 24.775], [5.626, 6.324, 20.889], [1.96, 10.089, 19.195], [5.59, 10.452, 24.825], [2.188, 4.511, 19.418], [5.708, 0.934, 20.963], [9.008, 3.537, 21.116], [9.202, 8.604, 21.19], [2.086, 7.642, 24.777], [0.584, 5.766, 18.572], [2.088, 9.012, 23.304], [7.34, 6.348, 24.401], [3.834, 7.6, 22.819], [5.351, 8.826, 17.639], [0.339, 1.099, 24.4], [0.339, 10.126, 23.012], [0.296, 1.97, 20.727], [2.399, 0.746, 17.382], [2.019, 0.876, 20.843], [8.979, 0.912, 13.828], [0.335, 2.35, 22.816], [4.01, 3.063, 19.289], [10.498, 9.697, 15.772], [5.602, 4.568, 15.752], [7.522, 7.101, 20.743], [9.089, 10.452, 24.826], [3.832, 2.35, 22.816], [5.569, 4.712, 19.542], [0.34, 4.878, 23.012], [2.09, 10.451, 24.826], [2.154, 3.398, 21.144], [5.586, 2.393, 24.771], [2.022, 6.138, 20.82], [3.777, 7.371, 20.637], [2.092, 5.2, 24.827], [3.839, 1.099, 24.4], [9.086, 2.393, 24.771], [3.839, 4.877, 23.012], [5.586, 7.643, 24.774], [9.089, 3.764, 23.3], [6.872, 2.98, 15.593], [7.34, 1.1, 24.398], [3.838, 10.126, 23.012], [9.404, 6.068, 20.566], [5.171, 8.87, 20.983], [5.588, 9.014, 23.301], [3.878, 1.798, 20.833], [7.334, 2.352, 22.815], [5.736, 3.505, 21.148], [9.089, 9.851, 19.431], [9.09, 5.202, 24.826], [5.899, 3.976, 17.666], [7.34, 4.879, 23.01], [3.868, 5.727, 19.196], [0.186, 0.672, 19.119], [3.894, 7.83, 17.003], [3.613, 2.154, 17.458], [10.086, 0.966, 15.205], [7.436, 5.587, 19.276], [4.221, 8.218, 12.156], [6.274, 7.902, 13.964], [9.89, 7.242, 16.856], [7.09, 5.89, 15.45], [9.052, 4.24, 17.264], [7.397, 1.178, 11.936], [5.387, 0.124, 13.412], [2.277, 3.695, 14.289], [7.434, 0.652, 19.075], [2.379, 3.608, 17.603], [4.091, 2.909, 15.791], [5.543, 1.328, 17.502], [3.17, 8.315, 18.84], [9.08, 0.868, 21.059], [7.178, 2.264, 17.276], [3.777, 8.846, 15.338], [0.368, 8.668, 19.144], [9.17, 4.555, 19.3], [4.818, 8.992, 13.774], [3.894, 0.391, 19.316]]}, "structure_after_r2SCAN": {"cell_angstrom": [10.5, 10.5, 30.0], "elements": "Si O O Si Si O O O O Si O O O Si O Si O Si O O O O Si O Si Si Si Si O O Si O O O Si Si Si Si O O O O Si O O O Si O O O O O O O O Si O O O O O O O O O Si O Si O Si O Si O O O Hf O O Hf O Hf Hf Hf O O Hf Hf O Hf O O O Hf O Hf O O O O O Hf Hf O O Hf O Hf O O O O O O Hf Hf O O Hf O O O O O Hf O Hf O O O Hf O Hf O O O Hf Hf O O Hf O O O O O Ta Ta Ta O O O O O O Ba O Ba O O O O O O Ta O O Ta Ta O", "tags": "0111101011101010110111000111001100110100100001010011111111011110001000012122112121212112222112111121222122111121111221221211222222122112121121211111111111111111111111111", "positions_angstrom": [[6.169, 8.598, 8.554], [0.823, 10.242, 11.458], [10.091, 3.293, 9.572], [0.301, 8.891, 10.731], [8.552, 4.776, 13.167], [3.147, 6.063, 6.795], [3.472, 6.216, 10.848], [7.966, 6.501, 6.052], [5.438, 7.985, 9.883], [7.699, 7.092, 14.424], [9.316, 4.238, 14.483], [3.481, 0.656, 8.215], [4.754, 4.761, 13.832], [1.668, 5.991, 7.485], [4.801, 6.028, 16.546], [1.436, 3.488, 6.186], [9.168, 9.291, 17.583], [1.407, 1.06, 12.206], [7.749, 8.847, 8.746], [0.861, 4.988, 15.974], [5.068, 1.229, 10.241], [1.372, 0.922, 13.802], [9.06, 3.06, 6.532], [9.16, 4.525, 7.176], [2.323, 1.757, 8.403], [0.103, 3.764, 11.009], [5.56, 4.605, 12.462], [1.904, 6.367, 10.536], [2.502, 4.258, 5.173], [5.231, 5.897, 5.395], [9.134, 8.171, 9.201], [9.358, 4.28, 11.87], [0.892, 1.212, 8.924], [1.892, 6.64, 8.965], [4.773, 7.138, 11.099], [10.104, 3.936, 15.884], [6.396, 6.218, 6.539], [9.658, 8.499, 16.328], [6.425, 4.864, 7.476], [9.197, 1.808, 7.565], [8.51, 6.39, 13.187], [5.918, 7.503, 7.395], [6.14, 3.351, 6.899], [2.119, 2.193, 6.85], [5.834, 2.175, 7.969], [3.012, 2.763, 9.55], [3.899, 4.96, 5.822], [1.313, 7.706, 11.223], [10.445, 3.09, 5.591], [4.702, 3.563, 6.15], [2.306, 7.031, 16.864], [2.983, 1.414, 11.832], [1.192, 4.982, 10.984], [0.711, 2.495, 11.833], [7.074, 4.072, 12.832], [3.924, 2.264, 10.826], [4.771, 3.441, 11.568], [8.955, 0.936, 10.069], [7.493, 2.953, 6.017], [5.799, 5.993, 11.642], [9.269, 8.236, 10.864], [0.09, 8.963, 9.077], [0.388, 2.551, 15.58], [9.209, 6.753, 8.383], [0.376, 6.528, 6.565], [5.028, 0.92, 8.633], [8.523, 8.192, 15.217], [9.854, 1.72, 9.048], [5.696, 10.062, 8.133], [9.309, 6.097, 6.935], [1.32, 4.409, 7.546], [0.978, 6.198, 17.102], [7.744, 9.753, 23.046], [8.888, 1.149, 16.445], [2.49, 2.017, 24.812], [5.994, 3.388, 23.337], [7.997, 2.83, 19.097], [0.618, 3.163, 19.37], [4.246, 5.972, 24.44], [2.52, 8.386, 21.193], [2.494, 3.387, 23.339], [6.173, 9.556, 19.389], [9.493, 8.639, 23.339], [7.779, 8.208, 19.452], [5.996, 4.827, 24.863], [7.782, 1.618, 20.79], [0.839, 7.088, 20.739], [7.742, 7.227, 22.855], [0.746, 5.974, 24.44], [0.741, 7.226, 22.855], [9.494, 7.268, 24.813], [5.993, 5.893, 20.954], [2.391, 9.763, 19.321], [5.995, 10.077, 24.862], [2.54, 4.194, 19.422], [6.106, 0.53, 21.078], [9.358, 3.209, 21.127], [9.561, 8.276, 21.225], [2.491, 7.267, 24.815], [0.839, 5.513, 18.595], [2.493, 8.638, 23.341], [7.745, 5.973, 24.439], [4.238, 7.226, 22.856], [5.691, 8.605, 17.627], [0.744, 0.724, 24.437], [0.744, 9.751, 23.049], [0.723, 1.668, 20.749], [2.873, 0.426, 17.433], [2.443, 0.556, 20.926], [9.126, 0.704, 13.7], [0.74, 1.975, 22.853], [4.392, 2.723, 19.258], [10.727, 9.478, 15.56], [5.782, 4.431, 15.694], [7.84, 6.814, 20.763], [9.494, 10.077, 24.863], [4.237, 1.975, 22.854], [5.972, 4.352, 19.571], [0.745, 4.503, 23.05], [2.494, 10.076, 24.863], [2.542, 3.067, 21.137], [5.991, 2.018, 24.808], [2.374, 5.797, 20.819], [4.161, 6.96, 20.688], [2.496, 4.825, 24.864], [4.244, 0.724, 24.438], [9.491, 2.018, 24.809], [4.244, 4.502, 23.049], [5.991, 7.268, 24.811], [9.494, 3.389, 23.337], [7.135, 2.92, 15.478], [7.744, 0.725, 24.436], [4.243, 9.751, 23.049], [9.74, 5.742, 20.646], [5.727, 8.395, 21.051], [5.993, 8.639, 23.338], [4.327, 1.469, 20.857], [7.739, 1.978, 22.852], [6.07, 3.091, 21.172], [9.508, 9.567, 19.499], [9.495, 4.827, 24.863], [6.206, 3.883, 17.59], [7.745, 4.504, 23.047], [4.249, 5.354, 19.26], [0.643, 0.371, 19.172], [4.183, 7.666, 17.022], [3.982, 1.91, 17.424], [10.239, 0.756, 15.07], [7.796, 5.316, 19.304], [4.272, 8.239, 12.184], [6.52, 8.013, 13.769], [10.169, 7.043, 16.77], [7.128, 5.844, 15.232], [9.24, 3.915, 17.256], [7.42, 1.308, 11.993], [5.426, 0.186, 13.417], [2.486, 3.458, 14.335], [7.788, 0.282, 19.205], [2.685, 3.312, 17.601], [4.386, 2.713, 15.745], [5.928, 1.223, 17.444], [3.606, 7.975, 18.93], [9.506, 0.572, 21.085], [7.495, 2.221, 17.158], [4.037, 8.7, 15.363], [0.778, 8.357, 19.216], [9.485, 4.242, 19.391], [4.974, 9.012, 13.765], [4.337, 0.004, 19.422]]}, "run_times": ["melt and quench of 2 cells with the learned potential PET-MAD, 64 runs (169 atoms): 2,035 to 5,130 s each on 4 vCPUs (AMD EPYC, Intel Xeon).", "r²SCAN relaxation, 128 runs (169 atoms): 124 to 1,449 s each on 16 vCPUs (AMD EPYC, Intel Xeon).", "HSE06 single point, 4 runs (169 atoms): 440 to 736 s each on 16 vCPUs (AMD EPYC, Intel Xeon)."]}